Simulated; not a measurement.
{"formula": "Ca3La4O9", "space_group": "R3", "property": "electric field gradients and quadrupole couplings", "method": {"name": "r²SCAN", "program": "dft", "known_error": "In our tests on 74 crystals, 83 quadrupole couplings of various elements lay typically 10% from the measured ones, and within 25% four times in five, though small ones can be far off."}, "notes": ["The gradients are for atoms at rest. Vzz is the tensor's principal value of largest size. A coupling is the size of eQVzz/h, for the isotope's tabulated quadrupole moment Q (Stone, IAEA, INDC(NDS)-0833, 2021). A site's number counts its element's sites in the structure's order.", "The remaining notes are on the crystal's structure and ground state.", "The gap in r²SCAN is typically 20 to 30% too narrow, by our tests."], "caution": "Some of these results are doubtful; see the notes after them.", "structure": {"cell": {"a": 6.029, "c": 26.612}, "sites": [["Ca", "3a", 0, 0, 0], ["Ca", "3a", 0, 0, 0.1808], ["Ca", "3a", 0, 0, 0.5635], ["La", "3a", 0, 0, 0.3064], ["La", "3a", 0, 0, 0.4365], ["La", "3a", 0, 0, 0.7376], ["La", "3a", 0, 0, 0.8722], ["O", "9b", 0.0229, 0.6668, 0.036], ["O", "9b", 0.0269, 0.3381, 0.9225], ["O", "9b", 0.0233, 0.6948, 0.4857]], "relaxed_in": "r²SCAN", "starting_structure": "a guess, made by putting other elements into a known structure and scaling its cell"}, "values": {"sites": {"Ca1": {"Vzz_1e21_V_per_m2": 2.48, "asymmetry": 0.0, "isotope": "43Ca", "quadrupole_coupling_size_MHz": 2.45, "highest_NQR_line_MHz": 0.525}, "Ca2": {"Vzz_1e21_V_per_m2": 3.88, "asymmetry": 0.0, "isotope": "43Ca", "quadrupole_coupling_size_MHz": 3.82, "highest_NQR_line_MHz": 0.819}, "Ca3": {"Vzz_1e21_V_per_m2": 4.84, "asymmetry": 0.0, "isotope": "43Ca", "quadrupole_coupling_size_MHz": 4.77, "highest_NQR_line_MHz": 1.02}, "La1": {"Vzz_1e21_V_per_m2": -5.68, "asymmetry": 0.0, "Vzz_axis": "along c", "isotope": "139La", "quadrupole_coupling_size_MHz": 28.3, "highest_NQR_line_MHz": 6.06}, "La2": {"Vzz_1e21_V_per_m2": -14.4, "asymmetry": 0.0, "Vzz_axis": "along c", "isotope": "139La", "quadrupole_coupling_size_MHz": 71.9, "highest_NQR_line_MHz": 15.4}, "La3": {"Vzz_1e21_V_per_m2": 5.04, "asymmetry": 0.0, "Vzz_axis": "along c", "isotope": "139La", "quadrupole_coupling_size_MHz": 25.1, "highest_NQR_line_MHz": 5.38}, "La4": {"Vzz_1e21_V_per_m2": 2.97, "asymmetry": 0.0, "Vzz_axis": "along c", "isotope": "139La", "quadrupole_coupling_size_MHz": 14.8, "highest_NQR_line_MHz": 3.17}, "O1": {"Vzz_1e21_V_per_m2": -1.16, "asymmetry": 0.2, "isotope": "17O", "quadrupole_coupling_size_MHz": 0.717, "highest_NQR_line_MHz": 0.213}, "O2": {"Vzz_1e21_V_per_m2": 3.68, "asymmetry": 0.79, "isotope": "17O", "quadrupole_coupling_size_MHz": 2.28, "highest_NQR_line_MHz": 0.624}, "O3": {"Vzz_1e21_V_per_m2": 2.95, "asymmetry": 0.93, "isotope": "17O", "quadrupole_coupling_size_MHz": 1.83, "highest_NQR_line_MHz": 0.489}}}, "ground_state": {"method": "r²SCAN", "program": "dft", "energy_above_hull_meV_per_atom": 186, "magnetic_order": "none"}, "notes_on_the_results": {"notes": ["Where the asymmetry is near 1, Vzz's sign and axis say little.", "The remaining notes are on the crystal's structure and ground state.", "The crystal's relaxation moved far from the starting structure."]}, "run_times": {"this_property": ["r²SCAN single point with electric field gradients (16 atoms, 196 k-points): 12 s on 16 vCPUs (AMD EPYC)."]}}